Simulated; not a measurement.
{"formula": "CsErZnTe3", "space_group": "Cmcm", "property": "lattice thermal conductivity", "of": {"temperature_K": 600}, "method": {"name": "the phonons' Boltzmann equation with three-phonon, four-phonon and isotope scattering, and wave-like tunnelling between branches, on forces from r²SCAN+rVV10", "program": "Our DFT code, phono3py 4.13 and FourPhonon 1.3, with our own scripts for the force constants", "known_error": "In our tests near 300 K, some in PBEsol, crystals that were too anharmonic for this method or had imaginary modes came out at 0.3 to 4 times the measured value."}, "notes": ["An element's sites are numbered in the order in which the structure lists them.", "Wavevectors q are in the reciprocal axes of the conventional cell. After ≡ comes the shortest equivalent one.", "Our tests of these vibrations against measurement had no crystal with a partly filled 4f shell in the core.", "The values leave out spin–orbit coupling.", "The remaining notes are on the crystal's structure and ground state.", "Er is calculated as trivalent, with its 4f electrons held in the core, so their moment and levels are left out. Its PAW file is pslibrary's, regenerated with an added f projector that was set by agreement with VASP.", "The gap in r²SCAN+rVV10 is typically 20 to 30% too narrow, by our tests.", "With spin–orbit coupling a gap in r²SCAN+rVV10 is usually too narrow, so it needn't be nearer the real one than the gap without.", "The ground state's values with spin–orbit coupling are our DFT code's without it, plus the changes that VASP finds in r²SCAN, since our DFT code can't add it with our PAW files that hold 4f electrons in the core."], "caution": "Some of these results are doubtful; see the notes after them.", "structure": {"cell": {"a": 4.353, "b": 16.746, "c": 11.537}, "sites": [["Cs", "4c", 0, 0.2552, 0.25], ["Er", "4a", 0, 0, 0], ["Zn", "4c", 0, 0.5402, 0.25], ["Te", "4c", 0, 0.942, 0.25], ["Te", "8f", 0, 0.3779, 0.5555]], "relaxed_in": "r²SCAN+rVV10", "starting_structure": "a measured one from the Crystallography Open Database"}, "values": {"conductivity_W_per_m_K": null}, "ground_state": {"method": "r²SCAN+rVV10", "program": "our DFT code", "energy_above_hull_meV_per_atom": 0, "magnetic_order_without_4f_moments": "none"}, "notes_on_the_results": {"notes": ["The conductivity isn't settled, since in displacements as large as thermal motion's at 600 K the cubic forces are 31.0% of the harmonic ones, and we trust force constants of the lattice at rest only up to 30%. Its phonons' widths are on average 5.1% of their frequencies. The fitted force constants give no imaginary phonon.", "The solution itself came to 0.60 W/(m K), as a mean over directions. That and the figures below may be far off, and count as no values. In our tests, crystals that were too anharmonic mostly came out at 0.4 to 0.9 times their measured conductivities, but CuI at 4 times. The force constants were fitted to the forces in 118 randomly displaced supercells, with Born charges found by perturbation theory in our DFT code with r²SCAN.", "By direction, the solution came to 0.92 W/(m K) along a, 0.27 along b and 0.62 along c.", "The heat capacity is 1.18 MJ/(m³ K). In displacements as large as classical thermal motion's, the cubic forces are 31% of the harmonic ones. The strongest bonds set that figure, which says little of a loosely held atom. Over all the modes, most of which carry little heat, the phonons' widths are on average 5.1% of their frequencies. Four-phonon collisions make 19% of the scattering of those that carry the heat.", "Half of the heat is carried by phonons below 32 cm⁻¹, and nine tenths below 79, in a spectrum that reaches 198. Half is carried by free paths of over 7.8 nm, in modes that hold 2.2% of the heat capacity. Half is carried by phonons that are faster than 1.4 km/s, and half by those that live longer than 5.6 ps. These medians follow whichever modes still carry the heat, so more scattering can raise them. Those figures are of the mean over directions. In the worst one, half of the heat is carried by modes that hold 0.52% of the heat capacity, and the carriers' velocities have a median component that way of 0.73 km/s, and their lifetimes a median of 7.2 ps. In the best, those are 1.5%, 1.2 km/s and 5.6 ps.", "By frequency, in steps of 20 cm⁻¹ from zero, the shares of the heat are 26, 40, 16, 8, 4 and 2%, with 4% above 120. By branch, counted from the lowest at each wavevector, the first 6 carry 17, 20, 21, 8, 8 and 1%, and the other 30 together 25%.", "These are the 8 modes with the largest shares of the heat on this mesh of 750 wavevectors, each with its number of equivalent wavevectors, its frequency, speed and lifetime, and their joint share: branch 3 at q = (1/15, 0, 0), ×2, 16 cm⁻¹, 3.0 km/s, 36 ps, 3.3%; branch 3 at q = (1/15, 1/5, 0), ×4, 18 cm⁻¹, 2.8 km/s, 11 ps, 1.4%; branch 3 at q = (0, 0, 1/5), ×2, 19 cm⁻¹, 2.8 km/s, 15 ps, 1.4%; branch 2 at q = (1/15, 0, 1/5), ×4, 16 cm⁻¹, 1.9 km/s, 21 ps, 1.4%; branch 2 at q = (1/15, 1/5, 1/5), ×8, 17 cm⁻¹, 1.8 km/s, 13 ps, 1.4%; branch 2 at q = (0, 0, 1/5), ×2, 10 cm⁻¹, 1.7 km/s, 40 ps, 1.4%; branch 4 at q = (2/15, 1/5, 1/5), ×8, 36 cm⁻¹, 2.5 km/s, 8.3 ps, 1.4%; branch 2 at q = (1/15, 0, 0), ×2, 9 cm⁻¹, 1.7 km/s, 44 ps, 1.3%. The modes nearest Γ also stand for the longer waves that the mesh misses, so their shares, and those of the lowest frequencies, depend on the mesh. The four-phonon rates are sampled at random, so the lifetime and share of a mode that is scattered mostly that way can be far off.", "It would be 22% higher without four-phonon scattering, the same with one isotope of each element, and 1% lower by relaxation times, which treat every collision as resisting the flow. Tunnelling between modes gives 17% of it, or 0.10 W/(m K), which is left out of the shares of the heat above. Our own correction for the longest sound waves, which phono3py's mesh samples poorly, gives 8% of the conductivity. In grains of 100 nm, whose walls scatter every phonon, it is 0.54 W/(m K), or 90% as much. That includes 0.10 W/(m K) of tunnelling, which was calculated again with the walls' scattering added to the modes' widths. Of the heat in those grains, tunnelling aside, half is carried below 35 cm⁻¹ and nine tenths below 83, and the lowest three branches carry 53%. With tunnelling, the conductivity within such a grain is 0.81 W/(m K) along a, 0.24 along b and 0.56 along c. Tunnelling isn't calculated again for the mean values without four-phonon scattering and with one isotope of each element, but is held at 0.10 W/(m K).", "By the fitted force constants, the lowest optical mode at Γ is 30 cm⁻¹, with 39% of its kinetic energy on Te (28% on Te2 and 11% on Te1), 31% on Er and 30% on Cs; and the lowest mode of the waves that double the cell, at the zone-boundary point q = (1, 0, 0) ≡ (0, 1, 0), is 17 cm⁻¹, moving the atoms mostly along c, with 54% of its kinetic energy on Te (29% on Te2 and 25% on Te1) and 33% on Er. Under 40 cm⁻¹ the fit can be off by tens of cm⁻¹, and can hide a weak instability. A mode can be low because its atoms are heavy, so these shares needn't show which atom is held most loosely.", "At 600 K its phonons are strongly damped. Heat then also shifts their frequencies, which is left out, and can change the value by a third or more. The 4f levels of Er, which scatter phonons and hold heat in a real crystal, are left out.", "A separate calculation of its harmonic spectrum, by frozen waves, found no imaginary mode at its own wavevectors.", "The remaining notes are on the crystal's structure and ground state.", "The ground state's band edges weren't searched for again with spin–orbit coupling, so its gap with that may be too wide."]}, "run_times": {"this_property": ["Drawing of randomly displaced supercells: 2 s on 4 vCPUs (AMD EPYC).", "Our DFT code, r²SCAN+rVV10 single point, 122 runs: from 23 s (48 atoms, 4 k-points) to 4.8 min (60 atoms, 4 k-points) on 4 vCPUs, summing to 2.5 h.", "Our DFT code, r²SCAN DFPT permittivity and Born charges with their ground state (12 atoms, 48 k-points, 768-point k-mesh for the field's response in a reduced basis): 6.8 min on 16 vCPUs (AMD EPYC).", "phono3py and FourPhonon, phonon Boltzmann transport with three-phonon scattering and randomly sampled four-phonon processes, after a fit of force constants to given forces (12 atoms, 750 three-phonon q-points): 5.9 min on 16 vCPUs (Intel Xeon).", "Together these used 14 vCPU-hours."]}}